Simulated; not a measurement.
{"step": "MoO(CH3)Cl3* → MoOCl3* + CH3*", "face": "Mo(111)", "about": "Part of a network of reactions for the thermal atomic layer deposition of Mo on itself. The slab was cut from the crystal at rev-vdW-DF2's lattice (a = 3.149 Å), and is 9.7 Å thick, with its lowest 50% of atoms held. In rev-vdW-DF2 its surface energy is 8% above that of the lowest face that was tried, (110). In rev-vdW-DF2's tests of this slab with Cl, CO and an adatom, a finer k-mesh than the energies' moved an energy of adsorption by up to 0.03 eV (1.5%), a wider cell (where the site was the same) by 0.010 eV (0.6%), and more held layers by 0.06 eV (3.7%), where the percentages are of those energies' mean size.", "method": "Plane-wave PAW DFT in our DFT code. rev-vdW-DF2 made the structures and vibrations, from starts that learned potentials proposed, and r²SCAN+rVV10, optB88-vdW and RPBE are single points on those structures. optB88-vdW is close kin to rev-vdW-DF2, so their agreement shows little, and RPBE has no dispersion, so it binds large fragments too weakly. A star marks what is adsorbed. Each fragment is alone in its cell on a clean face, where a film that grows is crowded and rough. Energies are electronic, with no zero-point energy unless they say so. The slab is Mo84, with its lowest 42 atoms held, in a cell of 1.20 nm² by 27.5 Å, with a dipole correction. Its k-mesh is 2×2 shifted for structures and 3×3 shifted for energies, which are extrapolated from a Gaussian smearing of 0.2 eV. Each energy had a search for lower electronic states. rev-vdW-DF2's also tested for a magnet, and the other methods have spin only where it found one. Wavenumbers are with the slab held still, so by the reduced mass the stretch of a bond to one of its atoms is too low, by up to about half where that atom is much the lighter. Reactants and products are each at their lowest found, and apart, from runs that aren't among those timed here. For a metal complex that any cycle doses, a whole silane, H2, O2, O3 and N2O, that is only among the forms in which it lands from the gas. Atoms count as bonded within 1.22 times the sum of their covalent radii plus 0.1 Å, and hollows of different stacking aren't told apart.", "search": "The learned potential PET-MAD began 36 scans and 80 guesses with the bonds half made, and refined the lowest. Another learned potential climbed from 32 copies of the lowest tops. DFT tried 1 of the lowest paths, and a lower one may exist. Moves between sites and conformers are taken to be faster than the step. One calculator jumped between all these structures, which is the likely cause of any warning on its trajectory's energy.", "known_errors": ["Against 15 barriers of small molecules on Ru, Rh, Ir and NiAl, derived from measurements (three are those of functionals that match molecular beams, one of them RPBE), the mean absolute error was 0.41 eV (46% of the mean size) in rev-vdW-DF2, 0.50 (55%) in r²SCAN+rVV10, 0.35 (39%) in optB88-vdW and 0.16 (18%) in RPBE. On average rev-vdW-DF2 put the 7 from the gas 0.56 eV (77%) too low, the 5 splittings on the surface 0.29 eV (31%) too low and the 3 recombinations 0.28 eV (22%) too high. In rev-vdW-DF2, 29 differences between them of over 0.2 eV (0.87 on average) were 58% off, and 86% had the right sign. So rev-vdW-DF2 missed our pass mark (0.2 eV and 25%, with differences under 50% off and 85% right in sign). RPBE met it. Trends between faces are barely tested. No measured case had a halogen, a precursor or a large ligand, or was on Mo or a silicide.", "In all 26 whole reactions that were checked against tabulated enthalpies (of metal halides, carbonyls and RuO₄), all four methods put the way from the gaseous precursor to the film too far uphill, by a mean 1.6 to 1.9 eV a molecule (47% to 57% of the mean size). Their spread doesn't show this error, and how it's shared among the steps is unknown.", "A random 162 steps were searched again on PET-MAD alone, about three times as hard and from another seed. In rev-vdW-DF2 its top was over 0.1 eV lower (about 14% of a typical barrier) in 24, and that much higher in 11. Only 10 of the lower ones were converged saddles that lead to the products, and those were at most 0.5 eV lower.", "As a test of the program alone, VASP made r²SCAN+rVV10 single points on the same structures for 1099 steps of smaller fragments without spin. Its barriers differed from our DFT code's by a mean 0.004 eV (0.6% of their mean size), and by at most 0.03."], "outcome": "On the lowest proposed path DFT couldn't converge this step's saddle, so the barrier is only an estimate, which may be too high or too low. The top is no stationary point: DFT relaxed it with its reacting coordinates held where PET-MAD's path was highest, and with springs on any other bond within the adsorbate that was about to part. ", "in_rev-vdW-DF2": {"apart": {"MoO(CH3)Cl3*": "Mo to 7 Mo; Cl to 2 Mo (×3); O to 1 Mo", "CH3*": "C to 3 Mo"}, "at_the_top": {"bonds_to_the_slab_Å": {"Mo1–Mo(s)": [2.65, 2.77, 2.91, 2.93, 3.1, 3.14, 3.43], "Cl6–Mo(s)": [2.4], "Cl7–Mo(s)": [2.46, 2.7, 2.78], "Cl8–Mo(s)": [2.44, 2.7, 2.77], "O9–Mo(s)": [1.89]}, "own_bonds_Å": {"C2–H3": 1.09, "C2–H4": 1.09, "C2–H5": 1.09, "Mo1–Cl6": 2.51, "Mo1–Cl7": 2.85, "Mo1–Cl8": 2.87, "Mo1–O9": 1.93}, "bader_charge_e": -1.93, "bader_charges_e": {"Mo1": 0.93, "C2": -0.22, "H3": 0.0, "H4": 0.03, "H5": 0.02, "Cl6": -0.55, "Cl7": -0.59, "Cl8": -0.58, "O9": -0.97}, "work_function_eV": {"clean": 4.27, "with_it": 4.72}, "d_band_centre_of_the_bonded_atoms_when_clean_eV": -0.15, "largest_move_of_a_slab_atom_Å": 0.19, "wavenumbers_cm-1": "129i 99i 57i 75 86 99 105 138 150 176 191 196 237 240 273 276 284 453 554 567 594 901 1379 1382 2986 3123 3159", "structure_Å": "Mo1 0.00 0.00 1.24; C2 -0.47 1.50 3.62; H3 -0.78 2.50 3.29; H4 0.52 1.46 4.08; H5 -1.25 0.92 4.10; Cl6 -1.15 -1.84 2.50; Cl7 -2.63 1.04 1.62; Cl8 1.50 2.42 1.61; O9 1.73 -0.59 1.83; Mo(s) 0.11 -0.25 -1.52; Mo(s) 0.93 -2.67 -0.70; Mo(s) 1.80 1.70 -0.70; Mo(s) -2.41 0.22 -0.69; Mo(s) -1.54 -2.25 0.17; Mo(s) 2.58 -0.78 0.16; Mo(s) -0.76 2.28 0.12; Mo(s) -4.91 0.79 0.05; Mo(s) 3.42 3.66 0.04"}}, "notes": ["MoOCl3* has no energy, as it relaxed to MoOCl* + 2 Cl*.", "Past the top further bonds part, to give MoOCl* + CH3* + 2 Cl*, so the path doesn't end at the equation's products, and any backward rate follows only from detailed balance."], "run_times": ["a search for a fragment's poses with the learned potential PET-MAD (93 atoms): 1,361 s on 16 vCPUs (Intel Xeon).", "a search for a step's saddles with the learned potential PET-MAD (93 atoms): 2,995 s on 16 vCPUs (AMD EPYC).", "rev-vdW-DF2 search for a saddle and its ends in our DFT code, with the learned potential PET-MAD choosing the steps (93 atoms): 8,734 s on 16 vCPUs (Intel Xeon).", "rev-vdW-DF2 relaxation of a slab in our DFT code (84 atoms): 71 s on 16 vCPUs (Intel Xeon).", "rev-vdW-DF2 single point on a slab in our DFT code, with a search for lower electronic states, 3 runs (84 to 93 atoms): 73 to 808 s each on 16 vCPUs (AMD EPYC, Intel Xeon).", "r²SCAN+rVV10 single point on a slab in our DFT code, with a search for lower electronic states, 2 runs (84 to 93 atoms): 220 to 274 s each on 16 vCPUs (AMD EPYC).", "optB88-vdW single point on a slab in our DFT code, with a search for lower electronic states, 2 runs (84 to 93 atoms): 70 to 357 s each on 16 vCPUs (AMD EPYC, Intel Xeon).", "RPBE single point on a slab in our DFT code, with a search for lower electronic states, 2 runs (84 to 93 atoms): 80 to 118 s each on 16 vCPUs (AMD EPYC).", "searches for saddles and their ends with a learned potential, and not DFT (93 atoms): 50 s on one shared H100.", "rev-vdW-DF2 force constants of an adsorbate by finite differences in our DFT code, 2 runs (93 atoms): 673 to 818 s each on 16 vCPUs (AMD EPYC)."]}